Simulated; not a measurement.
{"formula": "C5H5Br2N", "space_group": "Pca2_1", "property": "electric field gradients and quadrupole couplings", "method": {"name": "r²SCAN+rVV10", "program": "dft", "known_error": "In our tests on 74 crystals, 83 quadrupole couplings of various elements lay typically 10% from the measured ones, and within 25% four times in five, though small ones can be far off."}, "notes": ["The gradients are for atoms at rest. Vzz is the tensor's principal value of largest size. A coupling is the size of eQVzz/h, for the isotope's tabulated quadrupole moment Q (Stone, IAEA, INDC(NDS)-0833, 2021). A site's number counts its element's sites in the structure's order.", "Our tests had no ²H, and no ¹⁴N in a molecule. Where water or a CH₃, NH₃ or NH₄ group turns, a measured coupling is an average, and can be far smaller.", "The remaining notes are on the crystal's structure and ground state.", "In a crystal of molecules, the gap in r²SCAN+rVV10 was typically 35 to 45% narrower than by G₀W₀ in our tests."], "caution": "Some of these results are doubtful; see the notes after them.", "values": {"sites": {"C1": {"Vzz_1e21_V_per_m2": -3.53, "asymmetry": 0.74}, "C2": {"Vzz_1e21_V_per_m2": 3.22, "asymmetry": 0.24}, "C3": {"Vzz_1e21_V_per_m2": -2.38, "asymmetry": 0.1}, "C4": {"Vzz_1e21_V_per_m2": 4.28, "asymmetry": 0.08}, "C5": {"Vzz_1e21_V_per_m2": 2.89, "asymmetry": 0.41}, "H1": {"Vzz_1e21_V_per_m2": 2.1, "asymmetry": 0.19, "isotope": "2H", "quadrupole_coupling_size_MHz": 0.145, "highest_NQR_line_MHz": 0.116}, "H2": {"Vzz_1e21_V_per_m2": 2.79, "asymmetry": 0.07, "isotope": "2H", "quadrupole_coupling_size_MHz": 0.193, "highest_NQR_line_MHz": 0.148}, "H3": {"Vzz_1e21_V_per_m2": 2.77, "asymmetry": 0.07, "isotope": "2H", "quadrupole_coupling_size_MHz": 0.191, "highest_NQR_line_MHz": 0.147}, "H4": {"Vzz_1e21_V_per_m2": 2.78, "asymmetry": 0.02, "isotope": "2H", "quadrupole_coupling_size_MHz": 0.192, "highest_NQR_line_MHz": 0.145}, "H5": {"Vzz_1e21_V_per_m2": 2.85, "asymmetry": 0.05, "isotope": "2H", "quadrupole_coupling_size_MHz": 0.197, "highest_NQR_line_MHz": 0.15}, "N": {"Vzz_1e21_V_per_m2": 2.69, "asymmetry": 0.2, "isotope": "14N", "quadrupole_coupling_size_MHz": 1.33, "highest_NQR_line_MHz": 1.07}, "Br1": {"Vzz_1e21_V_per_m2": -5.98, "asymmetry": 0.83, "Vzz_axis": "at 82° to the line to its nearest atom, an H", "isotope": "79Br", "quadrupole_coupling_size_MHz": 44.6, "highest_NQR_line_MHz": 24.8}, "Br2": {"Vzz_1e21_V_per_m2": 81.3, "asymmetry": 0.14, "Vzz_axis": "towards a neighbouring C", "isotope": "79Br", "quadrupole_coupling_size_MHz": 607, "highest_NQR_line_MHz": 304}}}, "structure": {"cell": {"a": 14.057, "b": 4.503, "c": 10.609}, "sites": [["C", "4a", 0.0689, 0.1369, 0], ["C", "4a", 0.1297, 0.9226, 0.0456], ["C", "4a", 0.1325, 0.0903, 0.7964], ["C", "4a", 0.194, 0.7927, 0.9626], ["C", "4a", 0.1965, 0.878, 0.8369], ["H", "4a", 0.019, 0.3653, 0.847], ["H", "4a", 0.0174, 0.254, 0.0571], ["H", "4a", 0.1256, 0.8604, 0.144], ["H", "4a", 0.2436, 0.6239, 0.9943], ["H", "4a", 0.2473, 0.7796, 0.7729], ["N", "4a", 0.0714, 0.2129, 0.8778], ["Br", "4a", 0.1006, 0.3593, 0.326], ["Br", "4a", 0.1256, 0.2163, 0.6275]], "relaxed_in": "r²SCAN+rVV10", "starting_structure": "a measured one from the Crystallography Open Database"}, "ground_state": {"method": "r²SCAN+rVV10", "program": "dft", "energy_above_hull_meV_per_atom": 233, "magnetic_order": "none"}, "notes_on_the_results": {"notes": ["By Löwdin's projections, Br1's p orbital along the axis of Vzz holds 1.95 electrons, and the two across it 1.88 each on average; Br2's p orbital along the axis of Vzz holds 1.14 electrons, and the two across it 1.92 each on average. These counts move charge from anions to cations, so they compare only between sites with like neighbours, and to about 0.03 electron. In our tests such counts followed large changes of a gradient, but not always those of about 10%.", "Where the asymmetry is near 1, Vzz's sign and axis say little."]}, "run_times": {"this_property": ["r²SCAN+rVV10 single point with electric field gradients (52 atoms, 60 k-points): 17 s on 16 vCPUs (Intel Xeon).", "r²SCAN+rVV10 single point (52 atoms, 60 k-points): 16 s on 16 vCPUs (AMD EPYC).", "Together these used 8.8 vCPU-minutes."]}}